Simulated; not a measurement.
{"formula": "HfZr2N", "space_group": "Immm", "property": "plasma frequency and Fermi velocity", "method": {"name": "r²SCAN", "program": "The DFT code and BoltzTraP2 26.3.1", "known_error": "In our tests on 28 metals, its plasma frequencies missed the measured ones by 13% in the median and were mostly too high, most of all in the magnets Fe and FeSn, at 1.7 and 2.6 times the measured."}, "notes": ["BoltzTraP2 interpolated the bands from 454 irreducible k-points. The sums over the Fermi surface are at 300 K, without spin–orbit coupling. The plasma frequency is Drude's, unscreened. All electrons are taken to have one mean free path λ, which isn't calculated. Correlations that make electrons heavier are left out."], "caution": "The crystal's structure or ground state is in some doubt; see the notes after the results.", "values": {"plasma_frequency_eV": 3.69, "rms_fermi_velocity_1e5_m_per_s": 4.58, "resistivity_times_mean_free_path_1e-16_ohm_m2": 17.2, "lowest_plasma_frequency_eV": 2.74, "highest_plasma_frequency_eV": 4.95, "resistivity_times_mean_free_path_along_best_axis_1e-16_ohm_m2": 9.91, "resistivity_times_mean_free_path_along_worst_axis_1e-16_ohm_m2": 29.2}, "structure": {"cell": {"a": 3.35, "b": 4.384, "c": 9.868}, "sites": [["Hf", "2a", 0, 0, 0], ["Zr", "4i", 0, 0, 0.3449], ["N", "2d", 0.5, 0, 0.5]], "relaxed_in": "r²SCAN", "starting_structure": "a calculated one from the Alexandria database"}, "ground_state": {"method": "r²SCAN", "program": "dft", "energy_above_hull_meV_per_atom": 31, "magnetic_order": "none"}, "notes_on_the_results": {"notes": ["The plasma frequency is 4.95 eV along a, 2.98 along c and 2.74 along b, with a root mean square of 3.69. On their own k-mesh, these sums have 0.45 states per eV and atom at the Fermi level.", "The resistivity times λ is 9.91 × 10⁻¹⁶ Ω m² along a, 25.7 along c and 29.2 along b, with a harmonic mean of 17.2.", "The remaining notes are on the crystal's structure and ground state.", "Another structure of this formula, one from Alexandria in space group Cmc2_1, lies 15 meV per atom below the crystal."]}, "run_times": {"this_property": ["r²SCAN single point with band energies, 3 runs (4 atoms, 576 k-points): from 14 s (bands at 320 k-points) to 23 s (bands at 454 k-points) on 4 vCPUs (AMD EPYC), summing to 54 s.", "BoltzTraP2, band interpolation and Boltzmann transport, 2 runs (4 atoms, 4 bands): 4 s (192 irreducible k-points) and 4 s (454 irreducible k-points) on 4 vCPUs (AMD EPYC).", "Together these used 4.1 vCPU-minutes."]}}